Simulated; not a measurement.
{"formula": "As2Se2S", "space_group": "C2/m", "property": "point defect", "of": {"defect": "Co on As's site", "site": ["As", "4i", 0.2938, 0, 0.8689]}, "method": {"name": "HSE06 supercell at one k-point, with the atoms held where r²SCAN+rVV10 left them after a search in PBEsol, and corrected for its size", "program": "VASP 6.6.1, with our DFT code for the band gap and the permittivities, and pydefect 0.10.1 for the correction", "known_error": "Twelve levels of V to Ni in five semiconductors, none an oxide or halide, lay 0.2 eV too near the valence band on average and up to 0.75."}, "notes": ["Charges from +4 to −4 were calculated, in a supercell of 50 atoms whose images lie 9.5 Å apart. There, at one mean-value k-point, away from Γ, VASP relaxed 47 defect structures with PBEsol, and then, with r²SCAN+rVV10, the best at each charge that the defect held. A relaxation stops, often at its first step in the second functional, once it is predicted to gain under 4 meV more in the first or 8 meV in the second, and that gain is counted. One that runs out of steps may have up to 50 meV left. The size correction (after Kumagai and Oba) uses a static permittivity of 11 to 180 by axis. Of two sites it is on the one that is lowest at a charge of 0, by 1.00 eV in PBEsol. Its other charges were started only there, and on another site its levels may differ.", "An electron that might trap itself beside it wasn't sought. Only the nearest neighbours are listed, so longer bonds may be left out."], "caution": "Some of these results are doubtful; see the notes after them.", "structure": {"cell": {"a": 13.73, "b": 3.672, "c": 9.455, "beta": 95.85}, "sites": [["As", "4i", 0.1076, 0, 0.4223], ["As", "4i", 0.2938, 0, 0.8689], ["Se", "4i", 0.2672, 0, 0.3302], ["Se", "4i", 0.4758, 0, 0.7204], ["S", "4i", 0.1431, 0, 0.9568]], "relaxed_in": "r²SCAN+rVV10", "starting_structure": "a calculated one, made by putting other elements into a structure from the Materials Project or the Crystallography Open Database and relaxing it with the learned potential PET-OMat"}, "values": {"host_band_gap_eV": 1.11, "stable_charges": null, "transition_levels": [{"charges": "0/-1", "above_valence_band_eV": null, "below_conduction_band_eV": null}, {"charges": "-1/-3", "above_valence_band_eV": null, "below_conduction_band_eV": null}]}, "ground_state": {"method": "r²SCAN+rVV10", "program": "our DFT code", "energy_above_hull_meV_per_atom": 36, "magnetic_order": "none"}, "notes_on_the_results": {"notes": ["VASP then ran HSE06 on eight of the defect's structures and on the perfect cell, with the atoms held. Those are the states that were stable in r²SCAN or might become so, with any other spin that lay lowest in PBEsol but that neither of the two could hold, and the hybrid hasn't tested any other charge. The valence-band top is the perfect cell's highest level, moved by r²SCAN's step from its k-point to the true top, and the gap of 1.1 eV is HSE06's by our DFT code.", "At a charge of −2 it was run only without spin, between two states that have spin. So a lower state there may have been missed, and the level that skips it isn't settled.", "As the Fermi level rises through the gap, the defect's charge seems to go from 0 to −1, then −3. (0/−1) isn't settled: at a charge of 0, a further hole may well be held like the one before it, but this method can't show by how much. (−1/−3) isn't settled, and came out 0.97 eV above the valence-band top and 0.14 eV below the conduction-band bottom. It takes more than one electron at once (negative U), and there the charge −2 lies 0.76 eV higher. It isn't known whether the defect can turn positive.", "Counting from the valence-band top, the study from r²SCAN+rVV10's energies, in the same gap, has (0/−1) at 0.71 eV; (−1/−3) at 0.88 eV; (−3/−4) at 0.94 eV.", "At a charge of −1, with three unpaired electrons and 90% of the atoms' spin on one Co, it has 3 S at 2.39 to 2.46 Å and 3 Se at 2.62 to 2.67 Å, where As had 3 S at 2.31 to 2.56 Å and 2 Se at 2.70 Å. At a charge of −3, with three unpaired electrons and 90% of the atoms' spin on one Co, it has 3 S at 2.43 to 2.51 Å and 3 Se at 2.48 to 2.64 Å, where As had 3 S at 2.31 to 2.56 Å and 2 Se at 2.70 Å.", "In HSE06 some of the charge is in a band at a charge of +4, +3 and +2, so those are left out.", "Where Co has a partly filled d or f shell, its levels are less sure, since its structures and spins come from semilocal functionals, and a hybrid too can misplace such a shell. That near the conduction-band bottom, and at so high a charge, (−1/−3) may not lie in the gap at all, given the error of the correction for the cell's size.", "These further numbers aren't settled. By HSE06's own states, at +4, +3, +2, 0, −1, −2, −3 and −4, (0/−1) lies 0.01 eV inside the valence band.", "The remaining notes are on the crystal's structure and ground state.", "Another structure of this formula, one from our own calculations in space group P1, whose strongest bonds, judged by their lengths, form layers, lies 34 meV per atom below the crystal.", "At its size, the gap in r²SCAN+rVV10 is typically 20 to 40% too narrow, by our tests, and can be under half the real one."]}, "run_times": {"this_property": ["Our DFT code, r²SCAN single point, 2 runs (10 atoms): 9 s (40 k-points) and 16 s (160 k-points) on 4 vCPUs (AMD EPYC).", "Our DFT code, r²SCAN single point with band energies (10 atoms, 108 k-points, bands at 159 k-points): 14 s on 16 vCPUs (AMD EPYC).", "Our DFT code, r²SCAN single point with band energies, 4 runs (10 atoms): from 14 s (108 k-points, bands at 20 k-points) to 19 s (96 k-points, bands at 4 k-points) on 4 vCPUs (AMD EPYC), summing to 66 s.", "Our DFT code, HSE06 single point with band energies (10 atoms, 81 k-points, bands at 10 k-points): 3.9 min on 16 vCPUs (AMD EPYC).", "Our DFT code, r²SCAN DFPT Γ-point phonons, permittivity and Born charges with their ground state (10 atoms, 108 k-points, 525-point k-mesh for the density and further k-points of its own for the field's response): 4.3 min on 16 vCPUs (AMD EPYC).", "Our DFT code, r²SCAN DFPT Γ-point phonons with their ground state (10 atoms, 432 k-points): 2.0 min on 16 vCPUs (AMD EPYC).", "pydefect, finite-size charge corrections, 65 runs: 2 to 5 s each on 4 vCPUs, summing to 3.5 min.", "Its runs, timed or not, include those on the perfect crystal, and the semilocal search for the defect's structures."]}}